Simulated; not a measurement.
{"formula": "CuSiF6·4H2O", "space_group": "P2_1/c", "property": "effective masses", "method": {"name": "r²SCAN+rVV10 without spin–orbit coupling or phonons, as the bare bands' conductivity masses, averaged over each edge's carriers at 300 K", "program": "The DFT code and BoltzTraP2 26.3.1"}, "notes": ["A carrier's mass is the harmonic mean over directions.", "The distance to the next band is the least at one k-point, among the states within 0.1 eV of the edge.", "A density-of-states mass is that of one band with both spins which would hold as many carriers.", "The moments are held in their order, which a real crystal may have lost at 300 K. Another order, even of nearly the same energy, can halve or double a heavy mass.", "Values are capped at 50 mₑ. A heavier mass is only rough, and the interpolation's noise can make it far too light.", "Coordinates of k are in the reciprocal axes of the conventional cell.", "The remaining notes are on the crystal's structure and ground state.", "Without a U, the gap in r²SCAN+rVV10 of a compound with moments on an open d shell can be several times too narrow.", "r²SCAN+rVV10 can choose the wrong magnetic order, or give one to a crystal that really has none."], "caution": "Some of these results are doubtful; see the notes after them.", "structure": {"cell": {"a": 5.157, "b": 9.436, "c": 7.16, "beta": 105.68}, "sites": [["Cu", "2a", 0, 0, 0], ["H", "4e", 0.219, 0.1432, 0.7854], ["H", "4e", 0.2168, 0.2329, 0.9666], ["H", "4e", 0.2433, 0.7227, 0.4554], ["H", "4e", 0.2457, 0.6224, 0.2827], ["Si", "2d", 0.5, 0, 0.5], ["O", "4e", 0.1104, 0.1644, 0.8749], ["O", "4e", 0.2577, 0.6233, 0.4213], ["F", "4e", 0.2462, 0.6028, 0.0374], ["F", "4e", 0.2971, 0.0614, 0.2929], ["F", "4e", 0.4025, 0.1369, 0.6223]], "relaxed_in": "r²SCAN+rVV10", "starting_structure": "a measured one, of the deuterated compound, from the Crystallography Open Database"}, "values": {"electron_mass_mₑ": "over 50", "electron_masses_by_direction_mₑ": {"along b": "over 50", "at 21° from [10−1]": "over 50", "at 2° from [101]": "over 50"}, "electron_density_of_states_mass_mₑ": 30, "effective_density_of_conduction_states_at_300_K_per_cm3": 4.2e+21, "conduction_bottom_at": "zone-boundary point k = (0.5, 0.5, −0.5)", "distance_to_the_next_conduction_band_of_its_spin_eV": 0.0, "distance_to_the_conduction_bottom_of_the_other_spin_eV": 3.15, "hole_mass_mₑ": "over 50", "hole_masses_by_direction_mₑ": {"along b": "over 50", "at 2° from c": "over 50", "at 2° from the normal to the bc plane": "over 50"}, "hole_density_of_states_mass_mₑ": 18, "effective_density_of_valence_states_at_300_K_per_cm3": 1.9e+21, "valence_top_at": "Γ", "distance_to_the_next_valence_band_of_its_spin_eV": 0.0, "distance_to_the_valence_top_of_the_other_spin_eV": 0.46}, "ground_state": {"method": "r²SCAN+rVV10", "program": "dft", "energy_above_hull_meV_per_atom": 0, "magnetic_order": "ferromagnetic", "kind_of_order_is_decided_in_this_method": false}, "notes_on_the_results": {"notes": ["Electrons, whose edge lies at the zone-boundary point k = (0.5, 0.5, −0.5): 290 mₑ along b, 380 at 21° from [10−1] and 1800 at 2° from [101], with a harmonic mean of 450. Their density-of-states mass, that of one band with both spins which would hold as many carriers as all their valleys do, is 30.3 mₑ. Two bands of one spin meet at the edge, to within 5 meV. The other spin's edge lies about 3.15 eV higher.", "Holes, whose edge lies at Γ: 79 mₑ along b, 80 at 2° from c and 170 at 2° from the normal to the bc plane, with a harmonic mean of 96. Their density-of-states mass, that of one band with both spins which would hold as many carriers as all their valleys do, is 17.6 mₑ. At the edge's own wavevector, the next band of its spin lies 0.05 eV lower. Among the states within 0.1 eV of the edge, that vertical distance falls to zero. The other spin's edge lies about 0.46 eV lower.", "HSE06 puts the valence top at zone-boundary point k = (0.5, 0, 0), so the holes' masses may differ from these.", "The gap of these bands, 1.98 eV, is well under HSE06's, 5.17, but HSE06 can overstate the gaps of such compounds, so either may be the nearer.", "The remaining notes are on the crystal's structure and ground state.", "Its volume ends 5% smaller than in the measured structure from which it began. The calculation leaves out thermal and zero-point expansion.", "The magnetic order is undecided, since the lowest states are too close to rank with confidence."], "on_the_method": {"known_error": "We have no test on magnets or on bands as narrow as its electrons' and holes', whose masses depend strongly on the functional, and whose real carriers often hop as small polarons."}}, "run_times": {"this_property": ["r²SCAN+rVV10 single point with band energies, 4 runs (40 atoms, 120 k-points, spin-polarised): from 25 s (bands at 40 k-points) to 65 s (bands at 320 k-points) on 16 vCPUs (AMD EPYC), summing to 3.1 min.", "BoltzTraP2, band interpolation and Boltzmann transport (40 atoms, 5 bands, 52 irreducible k-points): 3 s on 4 vCPUs (AMD EPYC).", "Together these used 50 vCPU-minutes."]}}